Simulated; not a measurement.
{"formula": "La2O2(SO4)", "space_group": "C2/c", "property": "relaxed structure and ground state", "method": {"name": "PBE", "program": "dft", "in_general": "The crystal is relaxed with density functional theory in a plane-wave PAW code, using PBE, a GGA functional, with spin. DFT starts from a learned potential's guess (PET-MAD or PET-OMat) where that lies near the starting structure, and from the starting structure too where the guess goes far. A few collinear magnetic orders are tried wherever a moment survives, and the relaxation keeps the starting symmetry unless such an order lowers it. All this is at 0 K, for perfectly ordered crystals, without zero-point energy, spin–orbit coupling, a Hubbard U or long-range dispersion forces."}, "structure": {"cell": {"a": 14.494, "b": 4.321, "c": 8.458, "beta": 107.12}, "sites": [["La", "8f", 0.1681, 0.0047, 0.0839], ["S", "4e", 0, 0.4399, 0.25], ["O", "8f", 0.0008, 0.2362, 0.3944], ["O", "8f", 0.0892, 0.3679, 0.7937], ["O", "8f", 0.2476, 0.487, 0.6239]], "relaxed_in": "PBE", "starting_structure": "a calculated one from the Materials Project", "before_relaxation": {"space_group": "C2/c", "cell": {"a": 14.371, "b": 4.28, "c": 8.373, "beta": 107.07}, "sites": [["La", "8f", 0.1673, 0.0059, 0.0836], ["S", "4e", 0, 0.442, 0.25], ["O", "8f", 0.0009, 0.2387, 0.3939], ["O", "8f", 0.0887, 0.3661, 0.7932], ["O", "8f", 0.2473, 0.4868, 0.6236]]}}, "values": {"volume_Å3_per_atom": 14.06, "density_g_per_cm3": 5.33, "formation_energy_eV_per_atom": -2.703, "band_gap_eV": 4.7, "least_direct_gap_eV": 4.86, "magnetic_order": "none"}, "notes_on_the_results": {"notes": ["Relaxed La₂O₂(SO₄): space group C2/c, 18 atoms in the primitive cell, 14.06 Å³ per atom, 5.33 g/cm³", "Neighbours: La has 8 O at 2.39 to 2.87 Å [1 more O at 3.41 Å]. S has 4 O (2 at 1.49 and 2 at 1.50 Å). O1 has 1 S at 1.50 Å and 2 La at 2.69 and 2.70 Å. O2 has 1 S at 1.49 Å and 2 La at 2.85 and 2.87 Å. O3 has 4 La at 2.39 to 2.46 Å. The shortest La–La distance is 3.76 Å.", "Formation energy: −2.703 eV per atom, from double hcp La (space group P6_3/mmc), orthorhombic S₈ (space group Fddd) and O₂ molecules.", "Magnetism: no moments survive from a start with parallel spins.", "Band gap (PBE): 4.70 eV, indirect, from a point near k = (0.44, 0.31, −0.33) to Γ. The least direct gap is 4.86 eV, at a point near k = (0.46, 0.33, −0.24). Here k is in the reciprocal axes of the conventional cell."]}, "run_times": {"this_calculation": ["PBE single point, 2 runs (18 atoms): 32 s (36 k-points, spin-polarised) and 46 s (144 k-points) on 4 vCPUs (Intel Xeon).", "PBE relaxation (18 atoms, 36 k-points, 7 steps): 27 s on 4 vCPUs (Intel Xeon).", "PBE single point with band energies (18 atoms, 36 k-points, bands at 99 k-points): 9 s on 16 vCPUs (AMD EPYC).", "PBE single point with band energies, 2 runs (18 atoms, 36 k-points): 9 s (bands at 15 k-points) and 35 s (bands at 45 k-points) on 4 vCPUs.", "Together these used 12 vCPU-minutes."]}}